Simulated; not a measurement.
{"material": "amorphous In₆₉Zn₁₈Hf₁₃ oxide", "family": "amorphous oxide semiconductors", "design": {"base": "In", "second": "Zn", "second_percent": 18, "third": "Hf", "third_percent": 13, "fourth": null, "fourth_percent": 0}, "nominal_atomic_percent": {"Hf": 5.25, "In": 27.88, "O": 59.6, "Zn": 7.27}, "method": "The learned potential PET-MAD-S 1.6 cooled 6 melts of about 101 atoms (starting temperature 3100 to 3600 K) at 69 to 240 K/ps, with its pressure corrected to DFT's, to 45% of their starting temperature, and then to 300 K in a few ps. r²SCAN+rVV10 then relaxed each glass's atoms and volume at 0 K. Springs kept the hot anions from pairing. So fast a quench leaves more disorder than a real glass has, and the composition may really crystallise or unmix. VASP then calculated the cells in r²SCAN+rVV10 at one k-point, without spin. A cell counts as relaxed if no force is over 0.15 eV/Å. A learned potential proposes how the ions follow a strain or a field, and directions in which it slides are pinned. That can leave one cell's modulus a fifth too high. The moduli are Voigt's averages, an upper bound. Neighbours are counted within 1.32 times the cation's usual distance to its three nearest anions, and their means are over the cations. The mean bond length averages each kind of bond's median. The formation energy is from the elements' crystals and molecules, whose runs had their own cutoff and k-meshes, with no correction. The electrons' responses are plain r²SCAN's. ε∞ is from our DFT code, by perturbation theory on a 3×3×3 mesh, with the cells as VASP had relaxed them. The ions' part of κ is VASP's, with Born charges from a finite field at one k-point. The spectrum is VASP's, of independent electrons on a 3×3×3 mesh, with the empty bands raised by HSE06's shift. Tauc's line is fitted where α is 30,000 to 200,000 per cm, and no gap is given where it ends well below the cells' lowest transitions. The index is at 633 nm, from our DFT code's ε∞, with that spectrum's dispersion.", "check_against_measurements": {"summary": "Against measurements on dense films and bulk glasses of oxides and oxynitrides, this method's mean error, and its root-mean-square error in a change, were: density 1% low and 5% (45 cases); Young's modulus 18% low and 21% (29 cases); index 1% high and 3% (34 cases); dielectric constant κ 3% low and 37% (76 cases); Tauc gap 13% low and 23% (31 cases, and 1 with no value). Over amorphous materials of all sorts, they were 1% high and 2% for 50 bond lengths, and 1% high and 13% for 53 coordination numbers. No formation energy or thermal conductivity was compared. Those cases had ε∞ from VASP's finite field at one k-point, so the index and κ with our DFT code's ε∞ haven't been compared with measurements.", "properties": {"density": {"bar": "met", "least_change_taken_as_resolved": "12%"}, "Young's modulus": {"bar": "missed, with an error in a change of 21% (23% among films), against a bar of 11% and 64% for predicting no change", "least_change_taken_as_resolved": "26%"}, "refractive index": {"bar": "missed, with an error in a change of 4.1% among films, against a bar of 3.5% and 19% for predicting no change", "least_change_taken_as_resolved": "7%"}, "dielectric constant κ": {"bar": "missed, with an error in a change of 37% (45% among films), against a bar of 15% and 90% for predicting no change", "least_change_taken_as_resolved": "57%"}, "mean bond length": {"bar": "missed, with an error in a change of 2.7% among films, against a bar of 2% and 22% for predicting no change", "least_change_taken_as_resolved": "4%"}, "mean coordination number": {"bar": "missed, with an error in a change of 13% (15% among films), against a bar of 10% and 69% for predicting no change", "least_change_taken_as_resolved": "17%"}}}, "density_g_per_cm3": {"mean": 7.134, "standard_error": 0.047, "cells": 5}, "youngs_modulus_gpa": {"mean": 111.752, "standard_error": 5.195, "cells": 5}, "refractive_index": {"mean": 2.159, "standard_error": 0.006, "cells": 4}, "static_dielectric_constant": {"mean": 17.936, "standard_error": 0.68, "cells": 4}, "mean_coordination": {"mean": 5.478, "standard_error": 0.053, "cells": 5}, "mean_bond_length_angstrom": {"mean": 2.128, "standard_error": 0.003, "cells": 5}, "formation_energy_ev_per_atom": {"mean": -2.043, "standard_error": 0.016, "cells": 5}, "reuss_lower_bound_on_youngs_modulus_gpa": 102.126, "neighbours": {"Hf": {"O": {"number": 6.154, "median_distance_angstrom": 2.093}}, "In": {"O": {"number": 5.593, "median_distance_angstrom": 2.158}}, "O": {"Hf": {"number": 0.535, "median_distance_angstrom": 2.093}, "In": {"number": 2.619, "median_distance_angstrom": 2.158}, "Zn": {"number": 0.565, "median_distance_angstrom": 2.017}}, "Zn": {"O": {"number": 4.568, "median_distance_angstrom": 2.017}}}, "notes_on_the_results": {"remarks": ["3 of the 6 melts showed Bragg peaks at first, and ended amorphous only when cooled again, faster.", "Cell 6 gave no relaxation. The relaxation stalled.", "HSE06's highest filled and lowest empty levels at Γ, which may be a defect's, lie 2.23, 2.59, 2.75, 2.28 eV apart in the cells. It puts the six levels on each side of the gap 1.11 eV further apart, on average, than r²SCAN does.", "No Tauc gap is given, since the fitted line ends below the cells' lowest transitions.", "The cells' own indices are 2.169, 2.170, 2.153, 2.145, and those cells' mean density is 7.137 g/cm³."]}, "run_times": ["r²SCAN response to a field in our DFT code, 4 runs (99 to 102 atoms): 33 to 39 s each on one H100."]}